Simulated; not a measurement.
{"formula": "Ag3Sn", "space_group": "Imm2", "property": "surface energy and work function", "of": {"face": "(0 1 1)", "terminations": ["Sn, with Ag at 0.44 Å beneath it as cut", "Ag, with Ag at 0.36 Å and Ag at 2.21 Å beneath it as cut"]}, "method": {"name": "r²SCAN on a slab", "program": "dft", "known_error": "In our r²SCAN tests, work functions were 0.2 eV too low on average and up to 0.7 (37 faces of 16 crystals), and five elements' mean surface energies within 21% of measurement; compounds' are untested."}, "notes": ["The surface stress is rough: in our test on one face of a metal, it went from 0.8 to 1.9 N/m with the mesh and the thickness.", "The cut breaks 23.7 Ag–Sn (2.97 to 2.98 Å) and 17.7 Ag–Ag (2.95 to 3.00 Å) bonds per nm², for the two new faces together.", "The slab's two sides differ, so its energy and stress are their means, and any pair of numbers is in the order of the terminations.", "The slab is bare and stoichiometric. A learned potential (PET-OMat) chose its cut and starting positions, from which r²SCAN relaxed it, with its middle held. A reconstruction may have been missed, and no other thickness was tried.", "The values leave out spin–orbit coupling.", "The remaining notes are on the crystal's structure and ground state.", "r²SCAN puts grey tin, the reference for Sn, about 0.1 eV per atom too far below white tin, the metal (against the real difference in Mehl et al., arXiv:2010.07168). So a metal's formation energy can be about 0.1 eV too high for each Sn atom, as our fit to measured intermetallics also finds, with a wide scatter. That changes its energy above the hull only where elemental Sn is a competing phase."], "caution": "The crystal's structure or ground state is in some doubt; see the notes after the results.", "values": {"mean_surface_energy_J_per_m2": 0.72, "work_function_eV": [4.37, 4.37], "mean_tensile_surface_stress_averaged_over_directions_N_per_m": 1.4, "outer_atoms_move_out_from_slab_middle_A": [{"Sn": 0.02}, {"Ag": -0.09}]}, "structure": {"cell": {"a": 3.149, "b": 9.442, "c": 5.113}, "sites": [["Ag", "2a", 0, 0, 0], ["Ag", "4d", 0, 0.2545, 0.3347], ["Sn", "2b", 0, 0.5, 0.9918]], "relaxed_in": "r²SCAN", "starting_structure": "a calculated one from the Alexandria database", "slab": {"atoms": 12, "thickness_A": 13.5, "surface_cell": {"a": 3.15, "b": 5.59, "gamma": 73.7}}}, "ground_state": {"method": "r²SCAN", "program": "dft", "energy_above_hull_meV_per_atom": 61, "magnetic_order": "none"}, "notes_on_the_results": {"notes": ["Another cut of this face gives 0.76 J/m², as the mean of its two sides.", "The remaining notes are on the crystal's structure and ground state.", "Another structure of this formula, one built by analogy in space group Cmcm, lies 43 meV per atom below the crystal.", "Another structure of this formula, a measured one (COD 9011118) in space group Pmmn, lies 41 meV per atom below the crystal."]}, "run_times": {"this_property": ["The learned potential PET-OMat, first guess at the structure, which DFT may not use (4 atoms): 11 s on 4 vCPUs (AMD EPYC).", "The learned potential PET-OMat, screening and relaxations of candidate slabs, 3 runs (at most 112 atoms): from 23 s (1 face) to 99 s (13 faces) on 16 vCPUs (Intel Xeon), summing to 2.4 min.", "r²SCAN relaxation in a fixed cell, 4 runs (cell with vacuum): from 18 s (12 atoms, 96 k-points, 4 steps) to 54 s (24 atoms, 49 k-points, 6 steps) on 16 vCPUs (AMD EPYC), summing to 2.0 min.", "r²SCAN single point, 4 runs (cell with vacuum): from 22 s (12 atoms, 198 k-points) to 54 s (24 atoms, 100 k-points) on 16 vCPUs (AMD EPYC), summing to 2.4 min.", "r²SCAN single point, 3 runs (4 atoms): from 46 s (2,500 k-points) to 94 s (2,700 k-points) on 4 vCPUs (AMD EPYC), summing to 3.6 min.", "Together these used 2.1 vCPU-hours.", "These runs were for 4 cuts of its faces together."]}}